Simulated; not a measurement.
{"formula": "Ta3Fe2", "space_group": "P4/mmm", "property": "magnetocrystalline anisotropy and orbital moments", "method": {"name": "r²SCAN with spin–orbit coupling, in the projected form, by second variation, summed by tetrahedra", "program": "dft", "known_error": "On 20 ferromagnetic metals in our tests, given their measured structures and orders, it had the measured easy direction for 16 and the anisotropy constant within a factor of two for 10, but another order can reverse its sign. r²SCAN has no unique form for spins that can tilt. On 60 random magnets with small cells, in the DFT code but with smearing, older PAW data and coarser k-meshes, the spin–orbit part in its multicollinear form, which we trust less, differed from the projected form's by a median of 21%, and had the other sign for 6. In the projected form, second variation came within 10% of self-consistent runs for 56 of the 58 of those that had both."}, "notes": ["The anisotropy is for 0 K, and includes the dipolar energy. We haven't tested the orbital moments against measurements.", "An element's sites are numbered as they come in the structure.", "The remaining notes are on the crystal's structure and ground state.", "r²SCAN puts the magnetic metals Cr, Fe and Co too low in energy beside many of their compounds, so one that has been made can seem unstable, most of all where that element is among its competing phases.", "r²SCAN can give a metal moments that are too large, or that the real one lacks, and can choose the wrong order."], "caution": "Some of these results are doubtful; see the notes after them.", "structure": {"cell": {"a": 3.087, "c": 15.936}, "sites": [["Ta", "1a", 0, 0, 0], ["Ta", "1d", 0.5, 0.5, 0.5], ["Ta", "2g", 0, 0, 0.1906], ["Ta", "2g", 0, 0, 0.3828], ["Fe", "2h", 0.5, 0.5, 0.096], ["Fe", "2h", 0.5, 0.5, 0.2887]], "relaxed_in": "r²SCAN", "starting_structure": "a calculated one from the Alexandria database"}, "values": {"anisotropy_constant_MJ_per_m3": -0.014, "anisotropy_energy_meV_per_magnetic_atom": -0.0033, "easy_plane_at_right_angles_to": "c", "direction_is_clear_of_the_k_point_error": false, "spin_magnetisation_T": 0.31, "orbital_moments_μB": {"spins along c": {"Ta1": -0.001, "Ta2": -0.036, "Ta3": -0.007, "Ta4": -0.017, "Fe1": 0.053, "Fe2": 0.055}, "spins along [110]": {"Ta1": -0.007, "Ta2": -0.015, "Ta3": -0.01, "Ta4": -0.025, "Fe1": 0.05, "Fe2": 0.06}}}, "ground_state": {"method": "r²SCAN", "program": "dft", "energy_above_hull_meV_per_atom": 54, "magnetic_order": "ferromagnetic", "kind_of_order_is_decided_in_this_method": false}, "notes_on_the_results": {"notes": ["Spin–orbit coupling is added to the collinear state by second variation. In r²SCAN the spin moments within atomic spheres are Ta1 −0.32, Ta2 −0.08, Ta3 −0.33, Ta4 −0.21, Fe1 1.70, Fe2 1.69 μB. The magnetic atoms are taken to be those of Fe1 and Fe2.", "The spins come out lying in the plane at right angles to c. Along c they cost 0.0033 meV per magnetic atom more, so K = −0.014 MJ/m³, to within about 0.168 from the k-points and how they are summed. K is too near its error, so which direction is easier isn't settled.", "In meV per magnetic atom, the energy along [110] less that along c is made of +0.0080 from spin–orbit coupling in second variation with smearing, −0.0064 from removing the smearing and −0.0049 from the dipolar fields between the atoms (without a sample's shape). Half the change in each element's spin–orbit energy is Ta +0.1467, Fe +0.0006. That splits what two elements cause together equally between them, and would add up to the first part if second order were exact. Here the shares add up to +0.1473, which is far from it, so they are at best a rough guide to which element causes the anisotropy.", "Orbital moments are means over a site's atoms, projected on orthogonalised (Löwdin) atomic orbitals, in second variation, and positive where parallel to the atom's spin.", "The anisotropy field 2|K|/M would be 0.116 T, but no field, magnetic hardness or energy product is given as a value, since K's sign isn't settled.", "The elements' parts add up to far more than the first part, as second order isn't enough, so second variation may be far off a self-consistent result.", "The dipolar part is summed over the spin density of the run without spin–orbit coupling. It leaves out each atom's field on itself, taking an atom to be all the points that lie nearest to it. With touching spheres as the atoms, it would be −0.0047 meV per magnetic atom, in place of −0.0049.", "In its projected form, r²SCAN sees the spin density only along the direction that is being tested, so a tilt of the spins away from that direction has no exchange field.", "By the DFT code's own check, second variation's spin–orbit part may be off even in sign, through terms of higher order in the coupling or too coarse a k-mesh.", "The finest k-mesh has 7,776 points. The directions' energies are summed on it by tetrahedra, which have no smearing but converge more slowly with the k-mesh. The density, the spin and orbital moments and the elements' shares have a Gaussian smearing of 0.1 eV. The PAW data and the cutoff, of 561 eV, are the defaults of the DFT code.", "The remaining notes are on the crystal's structure and ground state.", "Learned potentials relaxed some other structures of this formula and put them higher, and DFT didn't calculate them, so one may still be lower.", "The magnetic order is undecided, since the lowest states are too close to rank with confidence."]}, "run_times": {"this_property": ["r²SCAN single point (10 atoms, 288 k-points, spin-polarised): 47 s on 4 vCPUs (Intel Xeon).", "NumPy and SciPy, dipolar sum over the spin density: 7 s on 4 vCPUs (Intel Xeon).", "r²SCAN single point with force-theorem magnetic anisotropy, continued from the converged state, 2 runs (10 atoms, 288 k-points, spin-polarised): 8.1 min (2,304-point k-mesh for the non-self-consistent bands) and 18 min (7,776-point k-mesh for the non-self-consistent bands) on 4 vCPUs (Intel Xeon).", "Together these used 1.8 vCPU-hours."]}}